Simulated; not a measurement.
{"formula": "GeS2", "space_group": "I-42d", "property": "point defect", "of": {"defect": "interstitial H"}, "method": {"name": "HSE06 supercell at one k-point, with the atoms held where r²SCAN left them after a search in PBEsol, and corrected for its size", "program": "VASP 6.6.1, with our DFT code for the band gap and the permittivities, and pydefect 0.10.1 for the correction", "known_error": "This sort of defect wasn't checked systematically, but donors' levels deeper than 0.1 eV were 0.3 eV from measured ones on average, and anion vacancies' 0.5 eV."}, "notes": ["Charges from +1 to −1 were calculated, in a supercell of 48 atoms whose images lie 11.4 Å apart. There, at one mean-value k-point, away from Γ, VASP relaxed eleven defect structures with PBEsol, and then, with r²SCAN, the best at each charge that the defect held. A relaxation stops, often at its first step in the second functional, once it is predicted to gain under 4 meV more in the first or 8 meV in the second, and that gain is counted. One that runs out of steps may have up to 50 meV left. The size correction (after Kumagai and Oba) uses a static permittivity of 7.5 to 9.0 by axis.", "Only the nearest neighbours are listed, so longer bonds may be left out.", "The remaining notes are on the crystal's structure and ground state.", "The measured crystal that matches it was made under high pressure, and may be only metastable at normal pressure.", "A real form can lie above another if it is made at high pressure or temperature. DFT can also misrank two forms, as r²SCAN puts rutile above anatase, and hcp Co above bcc.", "The gap in r²SCAN is typically 20 to 30% too narrow, by our tests."], "caution": "Some of these results are doubtful; see the notes after them.", "structure": {"cell": {"a": 5.676, "c": 9.018}, "sites": [["Ge", "4a", 0, 0, 0], ["S", "8d", 0.2283, 0.25, 0.125]], "relaxed_in": "r²SCAN", "starting_structure": "a measured one from the Crystallography Open Database"}, "values": {"host_band_gap_eV": 3.7, "stable_charges": [1, -1], "transition_levels": [{"charges": "+1/-1", "above_valence_band_eV": 2.3, "below_conduction_band_eV": 1.4}]}, "ground_state": {"method": "r²SCAN", "program": "our DFT code", "energy_above_hull_meV_per_atom": 7, "magnetic_order": "none"}, "notes_on_the_results": {"notes": ["VASP then ran HSE06 on three of the defect's structures and on the perfect cell, with the atoms held. Those are the states that were stable in r²SCAN or might become so, and the hybrid hasn't tested any other charge. The valence-band top is the perfect cell's highest level, moved by r²SCAN's step from its k-point to the true top, and the gap of 3.7 eV is HSE06's by our DFT code.", "As the Fermi level rises through the gap, the defect's charge goes from +1 to −1. (+1/−1) lies 2.30 eV above the valence-band top and 1.40 eV below the conduction-band bottom. It takes more than one electron at once (negative U), and there the charge 0 lies 0.28 eV higher.", "Counting from the valence-band top, the study from r²SCAN's energies, in the same gap, has (+1/−1) at 2.23 eV.", "At a charge of +1, it has 1 S at 1.35 Å. At a charge of −1, it has 1 S at 1.35 Å.", "HSE06 often makes so wide a gap too narrow, by a few tenths of an eV or, in the widest, by over 2 eV, so levels may lie further from one edge or both than is given, and one just inside the true gap may be missed.", "The remaining notes are on the crystal's structure and ground state.", "Its volume ends 6% larger than in the measured structure from which it began, which is beyond the usual error.", "The crystal lies 7 meV per atom above another structure of this formula, a measured one (COD 2106673) in space group P2_1/c, whose strongest bonds, judged by their lengths, form layers."]}, "run_times": {"this_property": ["Our DFT code, r²SCAN single point (6 atoms, 75 k-points): 5 s on 4 vCPUs (AMD EPYC).", "Our DFT code, HSE06 single point with band energies (6 atoms, 75 k-points, bands at 7 k-points): 40 s on 16 vCPUs (AMD EPYC).", "Our DFT code, r²SCAN single point with band energies (6 atoms, 5×5×5 k-mesh, bands at 4 k-points): 6 s on 4 vCPUs (AMD EPYC).", "Our DFT code, r²SCAN DFPT Γ-point phonons, permittivity and Born charges with their ground state (6 atoms, 75 k-points, further k-points of its own for the field's response): 14 s on 16 vCPUs (AMD EPYC).", "pydefect, finite-size charge corrections, 13 runs: 1 to 3 s each on 4 vCPUs (AMD EPYC), summing to 26 s.", "Its runs, timed or not, include those on the perfect crystal, and the semilocal search for the defect's structures."]}}